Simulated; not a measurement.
{"material": "Ni(111) on Ta-ended TaN(10−12) (tungsten carbide structure)", "family": "metal films on conducting carbides and nitrides", "design": {"metal": "Ni(111)", "substrate": "theta-TaN(10-12):Ta"}, "interface": "Ni(111) on Ta-ended TaN(10−12) (tungsten carbide structure)", "metal_structure": "fcc", "model": "A clean film on a clean face, at 0 K. It is strained to a common cell with at least six of its atoms to a layer, and never to a smaller one or a multiple of that, even where the two lattices match, so it usually meets the face at many different sites. The work of adhesion is the work to part them, or twice the metal's surface energy if that is less. The contact angle follows from it by the Young–Dupré equation.", "method": "r²SCAN+rVV10 with PAW at 450 eV, in the DFT code. The learned potential PET-MAD searched for the face's reconstruction and the film's placing, and DFT relaxed the lowest that it found, with the ceramic's lower half held and the film's outer layers rigid. There is no dipole correction. Each material's crystal and surface energy, and an insulator's band edges, were calculated once beforehand, and aren't among this design's timed runs.", "check_against_measurements": {"summary": "The work of adhesion was compared with published wetting, mostly read at second hand (Samsonov 1980, Xiao 1996, Nicholas 1998, Frage 2002, and others). Nearly all is of liquid drops, whose works were divided by 0.78, the median ratio of the liquids' measured tensions to the calculated surface energies. Only six pairs on these crystals were scored, too few for a verdict. Changes between Ag, Cu, Co and Ni on TiN were 0.89 J/m² off, against 1.68 for predicting none. The one change of substrate was 2.7 J/m² off, against a single doubtful angle for Co on ZrN, so the least change is supported only for a change of metal. On TiN and TiC, Ag, Cu, Co and Sn came out 0.5 to 1.2 J/m² too high. Pairs that reacted in the laboratory or were disputed were left out, though some are allowed here, such as Co on TiC. The angle was not scored, and the height is unchecked. Those six are all on the rock salt structure. Two that were found later, Cu on Mo₂C and Ag on Ti₂SnC, were missed by 0.1 and 0.2 J/m². The second was calculated to wet fully, so its value is just twice silver's surface energy. The other structures are unchecked, as are films of Sb, Bi and compounds.", "properties": {"work of adhesion": {"bar": "missed, with an error in a change of 1.30 J/m² where at most 0.45 was allowed, on 4 independent changes where 8 were needed", "least_change_taken_as_resolved": "1.5 J/m²"}}}, "warnings": ["This face's ending names its highest atoms, or an ionic crystal's highest cation, which needn't make up its whole outer plane.", "The pair was screened for reactions by a potential with no spin, which can miss this metal's."], "work_of_adhesion_J_per_m2": 4.47, "work_to_part_J_per_m2": 4.47, "work_to_part_before_sides_relax_J_per_m2": 5.52, "work_to_part_by_PET_MAD_J_per_m2": 4.57, "given_back_as_sides_relax_J_per_m2": {"film": 0.69, "ceramic": 0.36}, "contact_angle_degrees": 36, "metal_surface_energy_J_per_m2": 2.47, "ceramic_surface_energy_mean_of_both_faces_J_per_m2": 3.75, "first_layer_above_highest_ceramic_atom_angstrom": 1.78, "first_layer_to_nearest_ceramic_atom": {"Ni–N": {"least_angstrom": 2.73, "mean_angstrom": 3.33, "film_atoms": 10, "film_atoms_near_the_least": 3, "near_means_within_angstrom": 0.35}, "Ni–Ta": {"least_angstrom": 2.28, "mean_angstrom": 2.57, "film_atoms": 10, "film_atoms_near_the_least": 7, "near_means_within_angstrom": 0.35}}, "in_the_top_angstrom_of_a_cell_of_the_bare_face": "1 Ta and 1 N", "area_angstrom2": 51.3, "film_principal_strains": [0.0122, -0.0262], "angle_as_laid_between_film_shortest_in_plane_bond_and_face_shortest_repeat_degrees": 14.0, "k_mesh": [4, 3, 1], "crystals": ["TaN is indexed in P-6m2, with a = 2.930 Å, c = 2.880 Å, as DFT relaxed it. It started from the Crystallography Open Database's entry 1538016, which PET-MAD relaxed first."], "structure_relaxed_by_PET_MAD": {"cell_angstrom": [[-3.9, 5.237, 0.0], [-7.844, -2.618, 0.0], [0.0, 0.0, 27.16]], "elements": ["N", "N", "N", "Ta", "Ta", "Ta", "N", "N", "N", "Ta", "Ta", "Ta", "N", "N", "N", "Ta", "Ta", "Ta", "N", "N", "N", "Ta", "Ta", "Ta", "N", "N", "N", "Ta", "Ta", "Ta", "N", "N", "N", "Ta", "Ta", "Ta", "N", "N", "N", "Ta", "Ta", "Ta", "Ni", "Ni", "Ni", "Ni", "Ni", "Ni", "Ni", "Ni", "Ni", "Ni", "Ni", "Ni", "Ni", "Ni", "Ni", "Ni", "Ni", "Ni", "Ni", "Ni", "Ni", "Ni", "Ni", "Ni", "Ni", "Ni", "Ni", "Ni", "Ni", "Ni", "Ni", "Ni", "Ni", "Ni", "Ni", "Ni", "Ni", "Ni", "Ni", "Ni"], "positions_angstrom": [[-7.677, -1.063, 5.5], [-5.048, 4.174, 5.5], [-6.362, 1.555, 5.5], [-7.881, 0.678, 6.269], [-1.351, 0.678, 6.269], [-6.566, 3.297, 6.269], [-4.537, -1.0, 6.782], [-9.751, 1.618, 6.782], [-3.222, 1.618, 6.782], [-6.456, -1.676, 7.394], [-3.826, 3.561, 7.394], [-5.141, 0.942, 7.394], [-7.142, 1.947, 8.01], [-8.457, -0.671, 8.01], [-5.828, 4.566, 8.01], [-9.082, 1.282, 8.775], [-2.552, 1.282, 8.775], [-7.767, 3.9, 8.775], [-5.805, -0.364, 9.154], [-11.02, 2.255, 9.154], [-4.491, 2.255, 9.154], [-6.445, 1.599, 10.04], [-7.755, -1.022, 10.025], [-5.132, 4.216, 10.035], [-8.358, 2.56, 10.47], [-9.679, -0.056, 10.45], [-3.15, -0.058, 10.463], [-10.319, 1.907, 11.221], [-3.8, 1.904, 11.216], [-5.1, -0.718, 11.225], [-5.752, 2.885, 11.743], [-7.059, 0.27, 11.721], [-0.534, 0.272, 11.712], [-7.717, 2.244, 12.697], [-9.041, -0.371, 12.619], [-2.512, -0.371, 12.666], [-9.622, 3.184, 12.758], [-3.096, 3.208, 12.725], [-4.42, 0.568, 12.744], [-11.417, 2.45, 13.748], [-4.755, 2.403, 13.799], [-6.186, -0.212, 13.75], [-6.675, 2.325, 15.426], [-9.07, 2.906, 15.454], [-10.557, 0.969, 15.621], [-9.68, 5.335, 15.96], [-11.355, 3.646, 15.789], [-5.102, 4.203, 15.585], [-12.176, 5.838, 15.041], [-13.611, 3.813, 14.89], [-7.425, 4.64, 15.24], [-7.938, 6.894, 15.877], [-5.352, 2.891, 17.623], [-7.68, 3.452, 17.509], [-9.254, 1.612, 17.561], [-8.439, 5.76, 17.816], [-10.038, 3.905, 17.737], [-11.642, 2.111, 17.642], [-10.858, 6.35, 17.66], [-12.431, 4.532, 17.626], [-6.136, 5.314, 17.492], [-14.714, 5.039, 17.743], [-4.006, 3.368, 19.658], [-6.355, 3.891, 19.658], [-7.928, 2.058, 19.658], [-7.13, 6.248, 19.658], [-8.704, 4.415, 19.658], [-10.277, 2.582, 19.658], [-9.479, 6.771, 19.658], [-11.052, 4.938, 19.658], [-12.625, 3.106, 19.658], [-13.401, 5.462, 19.658], [-6.621, 2.495, 21.66], [-8.969, 3.018, 21.66], [-10.543, 1.186, 21.66], [-9.745, 5.375, 21.66], [-11.318, 3.542, 21.66], [-5.047, 4.328, 21.66], [-12.094, 5.899, 21.66], [-13.667, 4.066, 21.66], [-7.396, 4.851, 21.66], [-8.172, 7.208, 21.66]]}, "structure_relaxed_by_DFT": {"cell_angstrom": [[-3.9, 5.237, 0.0], [-7.844, -2.618, 0.0], [0.0, 0.0, 27.16]], "elements": ["N", "N", "N", "Ta", "Ta", "Ta", "N", "N", "N", "Ta", "Ta", "Ta", "N", "N", "N", "Ta", "Ta", "Ta", "N", "N", "N", "Ta", "Ta", "Ta", "N", "N", "N", "Ta", "Ta", "Ta", "N", "N", "N", "Ta", "Ta", "Ta", "N", "N", "N", "Ta", "Ta", "Ta", "Ni", "Ni", "Ni", "Ni", "Ni", "Ni", "Ni", "Ni", "Ni", "Ni", "Ni", "Ni", "Ni", "Ni", "Ni", "Ni", "Ni", "Ni", "Ni", "Ni", "Ni", "Ni", "Ni", "Ni", "Ni", "Ni", "Ni", "Ni", "Ni", "Ni", "Ni", "Ni", "Ni", "Ni", "Ni", "Ni", "Ni", "Ni", "Ni", "Ni"], "positions_angstrom": [[-7.677, -1.063, 5.5], [-5.048, 4.174, 5.5], [-6.362, 1.555, 5.5], [-7.881, 0.678, 6.269], [-1.351, 0.678, 6.269], [-6.566, 3.297, 6.269], [-4.537, -1.0, 6.782], [-9.751, 1.618, 6.782], [-3.222, 1.618, 6.782], [-6.456, -1.676, 7.394], [-3.826, 3.561, 7.394], [-5.141, 0.942, 7.394], [-7.142, 1.947, 8.01], [-8.457, -0.671, 8.01], [-5.828, 4.566, 8.01], [-9.082, 1.282, 8.775], [-2.552, 1.282, 8.775], [-7.767, 3.9, 8.775], [-5.805, -0.364, 9.154], [-11.02, 2.255, 9.154], [-4.491, 2.255, 9.154], [-6.443, 1.598, 10.022], [-7.756, -1.021, 10.012], [-5.13, 4.212, 10.022], [-8.361, 2.561, 10.456], [-9.678, -0.056, 10.441], [-3.149, -0.062, 10.457], [-10.314, 1.906, 11.214], [-3.791, 1.899, 11.204], [-5.1, -0.72, 11.218], [-5.754, 2.89, 11.725], [-7.07, 0.282, 11.703], [-0.545, 0.276, 11.705], [-7.716, 2.236, 12.676], [-9.035, -0.383, 12.613], [-2.512, -0.376, 12.672], [-9.635, 3.193, 12.761], [-3.105, 3.214, 12.722], [-4.44, 0.567, 12.744], [-11.45, 2.488, 13.701], [-4.754, 2.409, 13.726], [-6.257, -0.187, 13.698], [-6.678, 2.356, 15.372], [-9.052, 2.905, 15.417], [-10.569, 0.998, 15.611], [-9.704, 5.32, 15.916], [-11.346, 3.604, 15.776], [-5.106, 4.212, 15.554], [-12.16, 5.831, 15.166], [-13.62, 3.861, 15.024], [-7.426, 4.698, 15.353], [-8.049, 6.969, 15.845], [-5.345, 2.898, 17.625], [-7.682, 3.425, 17.516], [-9.254, 1.602, 17.551], [-8.433, 5.75, 17.775], [-10.024, 3.908, 17.716], [-11.619, 2.099, 17.631], [-10.843, 6.344, 17.634], [-12.417, 4.515, 17.612], [-6.127, 5.283, 17.514], [-14.71, 5.01, 17.705], [-3.998, 3.351, 19.646], [-6.347, 3.875, 19.646], [-7.92, 2.042, 19.646], [-7.122, 6.231, 19.646], [-8.696, 4.398, 19.646], [-10.269, 2.565, 19.646], [-9.471, 6.755, 19.646], [-11.044, 4.922, 19.646], [-12.617, 3.089, 19.646], [-13.393, 5.446, 19.646], [-6.613, 2.478, 21.647], [-8.961, 3.002, 21.647], [-10.535, 1.169, 21.647], [-9.737, 5.358, 21.647], [-11.31, 3.526, 21.647], [-5.039, 4.311, 21.647], [-12.086, 5.882, 21.647], [-13.659, 4.049, 21.647], [-7.388, 4.835, 21.647], [-8.164, 7.191, 21.647]]}, "run_times": ["search of a film's placings with PET-MAD (82 atoms): 93 s on 16 vCPUs (AMD EPYC).", "r²SCAN+rVV10 relaxation of a slab, 5 runs (40 to 82 atoms): 60 to 1,298 s each on 16 vCPUs (AMD EPYC, Intel Xeon)."]}